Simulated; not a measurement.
{"formula": "C6H14O2S2", "space_group": "P-1", "property": "spin–orbit splittings at the band edges", "method": {"name": "r²SCAN with spin–orbit coupling", "program": "dft", "known_error": "In our tests on 11 semiconductors with no atom heavier than tellurium, r²SCAN's split-off energies were typically 5% under the measured ones (in Carrier and Wei, arXiv:cond-mat/0403409), while its gaps are usually too narrow, and its spin splittings have had only one test against measurement (Sakano et al., arXiv:1205.3005)."}, "notes": ["The bands, and so the gap, were made self-consistent with spin–orbit coupling, with no atom moved.", "The crystal has an inversion, which with time reversal keeps every level twofold, so no band's spins are split.", "Coordinates of k are in the reciprocal axes of the conventional cell.", "The remaining notes are on the crystal's structure and ground state.", "In a crystal of molecules, the gap in r²SCAN+rVV10 was typically 35 to 45% narrower than by G₀W₀ in our tests."], "values": {"r²SCAN_gap_without_the_coupling_eV": 4.57, "r²SCAN_gap_with_the_coupling_eV": 4.57, "valence_top_at": "zone-boundary point k = (0, 0.5, 0.5)", "conduction_bottom_at": "near k = (0.5, 0, 0.46)", "valence_spin_splitting_meV": 0, "valence_spin_splitting_coefficient_α_eV_Å": 0, "conduction_spin_splitting_meV": 0, "conduction_spin_splitting_coefficient_α_eV_Å": 0}, "structure": {"cell": {"a": 5.259, "b": 5.505, "c": 8.116, "alpha": 86.43, "beta": 84.21, "gamma": 65.49}, "sites": [["C", "2i", 0.1164, 0.3716, 0.4687], ["C", "2i", 0.3076, 0.7987, 0.1225], ["C", "2i", 0.3235, 0.9561, 0.2647], ["H", "2i", 0.1504, 0.2041, 0.5565], ["H", "2i", 0.113, 0.77, 0.1353], ["H", "2i", 0.314, 0.3917, 0.436], ["H", "2i", 0.3197, 0.8961, 0.0025], ["H", "2i", 0.319, 0.8546, 0.3845], ["H", "2i", 0.4811, 0.6014, 0.1235], ["H", "2i", 0.5082, 1.0019, 0.2505], ["O", "2i", 0.2303, 0.7775, 0.6752], ["S", "2i", 0.0265, 0.2775, 0.2794]], "relaxed_in": "r²SCAN+rVV10", "starting_structure": "a measured one from the Crystallography Open Database"}, "ground_state": {"method": "r²SCAN+rVV10", "program": "dft", "energy_above_hull_meV_per_atom": 140, "magnetic_order": "none"}, "notes_on_the_results": {"notes": ["Without the coupling, neither edge is a threefold level that lies clear of the other bands, so no split-off energy is given.", "The remaining notes are on the crystal's structure and ground state.", "Its volume ends 11% smaller and its cell's c ends 7% shorter than in the measured structure from which it began. The calculation leaves out thermal and zero-point expansion."]}, "run_times": {"this_property": ["r²SCAN single point (24 atoms, 48 k-points): 8 s on 4 vCPUs (AMD EPYC).", "r²SCAN single point (24 atoms, 196 k-points): 11 s on 16 vCPUs (AMD EPYC).", "r²SCAN single point with band energies, 3 runs (24 atoms, 48 k-points): from 7 s (bands at 45 k-points) to 12 s (bands at 191 k-points) on 16 vCPUs (AMD EPYC), summing to 26 s.", "r²SCAN+SOC single point with band energies (24 atoms, 48 k-points, with a search for the band edges over many further k-points): 8 s on 16 vCPUs (AMD EPYC).", "Together these used 13 vCPU-minutes."]}}